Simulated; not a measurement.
{"formula": "MgRh2PdB", "space_group": "P4/mmm", "property": "plasma frequency and Fermi velocity", "method": {"name": "r²SCAN", "program": "The DFT code and BoltzTraP2 26.3.1", "known_error": "In our tests on 28 metals, its plasma frequencies missed the measured ones by 13% in the median and were mostly too high, most of all in the magnets Fe and FeSn, at 1.7 and 2.6 times the measured."}, "notes": ["BoltzTraP2 interpolated the bands from 270 irreducible k-points. The sums over the Fermi surface are at 300 K, without spin–orbit coupling. The plasma frequency is Drude's, unscreened. All electrons are taken to have one mean free path λ, which isn't calculated. Correlations that make electrons heavier are left out.", "These are the figures of the magnetic order that is given, and can change much with that order."], "caution": "The crystal's structure or ground state is in some doubt; see the notes after the results.", "values": {"plasma_frequency_eV": 3.58, "rms_fermi_velocity_1e5_m_per_s": 3.29, "resistivity_times_mean_free_path_1e-16_ohm_m2": 14.1, "lowest_plasma_frequency_eV": 3.57, "highest_plasma_frequency_eV": 3.58, "resistivity_times_mean_free_path_along_best_axis_1e-16_ohm_m2": 13.7, "resistivity_times_mean_free_path_along_worst_axis_1e-16_ohm_m2": 14.9, "spin_polarisation_of_current_percent": -27}, "structure": {"cell": {"a": 4.085, "c": 4.124}, "sites": [["Mg", "1a", 0, 0, 0], ["Rh", "2e", 0, 0.5, 0.5], ["Pd", "1c", 0.5, 0.5, 0], ["B", "1d", 0.5, 0.5, 0.5]], "relaxed_in": "r²SCAN", "starting_structure": "a calculated one from the Alexandria database"}, "ground_state": {"method": "r²SCAN", "program": "dft", "energy_above_hull_meV_per_atom": 90, "magnetic_order": "ferromagnetic", "kind_of_order_is_decided_in_this_method": false}, "notes_on_the_results": {"notes": ["The plasma frequency is 3.58 eV in the ab plane and 3.57 along c, with a root mean square of 3.58.", "The resistivity times λ is 13.7 × 10⁻¹⁶ Ω m² in the ab plane and 14.9 along c, with a harmonic mean of 14.1.", "The mean plasma frequency is 2.16 eV for the majority spin and 2.85 eV for the minority spin, which add in squares. In these sums the two spins have 0.16 and 0.47 states per eV and atom, with root-mean-square velocities of 3.96 and 3.03 × 10⁵ m/s. With one relaxation time, the current's spin polarisation is 27%, in favour of the minority spin.", "The remaining notes are on the crystal's structure and ground state.", "The magnetic order is undecided, since the lowest states are too close to rank with confidence. DFT often gives a metal weak moments that the real one lacks, so this one's may not be real."]}, "run_times": {"this_property": ["r²SCAN single point with band energies (5 atoms, 1,296 k-points, bands at 112 k-points, spin-polarised): 34 s on 4 vCPUs (Intel Xeon).", "r²SCAN single point with band energies, 2 runs (5 atoms, 1,296 k-points, spin-polarised): 8 s (bands at 270 k-points) and 10 s (bands at 320 k-points) on 16 vCPUs.", "BoltzTraP2, band interpolation and Boltzmann transport, 2 runs (5 atoms): 6 s (10 bands, 112 irreducible k-points) and 7 s (12 bands, 270 irreducible k-points) on 4 vCPUs (Intel Xeon).", "Together these used 7.9 vCPU-minutes."]}}